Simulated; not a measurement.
{"fragment": "CH3CHCH2", "formula": "C3H6", "face": "W(110)", "about": "Part of a network of reactions for the thermal atomic layer deposition of W on itself. The slab was cut from the crystal at rev-vdW-DF2's lattice (a = 3.172 Å), and is 6.7 Å thick, with its lowest 50% of atoms held. In rev-vdW-DF2's tests of this slab with Cl, CO and an adatom, a finer k-mesh than the energies' moved an energy of adsorption by up to 0.04 eV (2.1%), a wider cell (where the site was the same) by 0.010 eV (0.5%), and more held layers by 0.02 eV (0.8%), where the percentages are of those energies' mean size.", "method": "Plane-wave PAW DFT. rev-vdW-DF2 made the structures and vibrations, from starts that learned potentials proposed, and r²SCAN+rVV10, optB88-vdW and RPBE are single points on those structures. optB88-vdW is close kin to rev-vdW-DF2, so their agreement shows little, and RPBE has no dispersion, so it binds large fragments too weakly. A star marks what is adsorbed. Each fragment is alone in its cell on a clean face, where a film that grows is crowded and rough. Energies are electronic, with no zero-point energy unless they say so. The slab is W64, with its lowest 32 atoms held, in a cell of 1.14 nm² by 25 Å, with a dipole correction. Its k-mesh is 3×3 for structures and 3×3 for energies, which are extrapolated from a Gaussian smearing of 0.2 eV. Each energy had a search for lower electronic states. rev-vdW-DF2's also tested for a magnet, and the other methods have spin only where it found one. Free molecules and solids were relaxed in rev-vdW-DF2 too, in cells and meshes of their own, and each method has one cutoff for them and the slab. Atoms count as bonded within 1.22 times the sum of their covalent radii plus 0.1 Å, and hollows of different stacking aren't told apart. Wavenumbers are with the slab held still, so by the reduced mass the stretch of a bond to one of its atoms is too low, by up to about half where that atom is much the lighter.", "search": "The learned potential PET-MAD relaxed 112 starts, which were made by docking it at random sites. It then tried 64 changes to the lowest. Another learned potential relaxed 144 more starts. DFT relaxed 5 of the proposed structures.", "known_errors": ["Against 9 binding energies of H, O and small molecules on Ru, Rh and Ir, derived from measurements, the mean absolute error was 0.33 eV (29% of the mean size) in rev-vdW-DF2, 0.49 (43%) in r²SCAN+rVV10, 0.33 (29%) in optB88-vdW and 0.29 (25%) in RPBE. In rev-vdW-DF2, all of them were too strong. RPBE's error is mostly that of NH₃ and two alkanes, which it binds too weakly or not at all. In rev-vdW-DF2, 7 differences between them of over 0.2 eV (0.61 on average) were 25% off, and 100% had the right sign. So rev-vdW-DF2 missed our pass mark (0.2 eV and 25%, with differences under 50% off and 85% right in sign). Trends between faces are barely tested. No measured case had a halogen, a precursor or a large ligand, or was on Mo or a compound.", "A random 75 early fragments were searched again, about three times as hard and from another seed. In rev-vdW-DF2 that found a state over 0.1 eV lower (3% of a mean formation energy) in 6 of them, by at most 0.8 eV. The larger ones among them had had about 50 to 65 starts on PET-MAD, where later ones have 112."], "adsorption_energy_eV": {"reaction": "CH3CHCH2(g) → CH3CHCH2*", "rev-vdW-DF2": -1.83, "r²SCAN+rVV10": -2.19, "optB88-vdW": -1.68, "RPBE": -0.84, "range": "1.35 eV, 83% of their mean size (0.51 eV without RPBE)", "signs": "agree"}, "formation_energy_eV": {"reaction": "3 CH4(g) → CH3CHCH2* + 3 H2(g)", "rev-vdW-DF2": 1.0, "r²SCAN+rVV10": 0.98, "optB88-vdW": 1.12, "RPBE": 2.19, "range": "1.21 eV, 91% of their mean size (0.14 eV without RPBE)", "signs": "agree"}, "desorption": {"about": "Whole, by detailed balance with an ideal gas, assuming that every collision sticks with no barrier, on 15 sites a nm². It may react sooner. The adsorbate's atoms vibrate harmonically on a rigid slab, with imaginary modes and those under 50 cm⁻¹ raised to that, which understates the entropy of what is loosely bound.", "°C": [200, 300, 400], "rev-vdW-DF2_zero_point_change_on_adsorbing_eV": -0.05, "free_energy_of_adsorption_at_10_Pa_eV": {"rev-vdW-DF2": [-0.56, -0.29, -0.01], "r²SCAN+rVV10": [-0.91, -0.64, -0.36], "optB88-vdW": [-0.41, -0.13, 0.14], "RPBE": [0.43, 0.71, 0.98]}, "log10_rate_constant_per_s": {"rev-vdW-DF2": [-1.9, 1.5, 3.9], "r²SCAN+rVV10": [-5.6, -1.6, 1.3], "optB88-vdW": [-0.2, 2.9, 5.1], "RPBE": [8.7, 10.3, 11.4], "range": [14.3, 11.9, 10.1], "range_without_RPBE": [5.4, 4.5, 3.8]}}, "in_rev-vdW-DF2": {"bonded": "C to 3 W; H to 1 W (×2); C to 2 W", "bonds_to_the_slab_Å": {"C1–W(s)": [2.35, 2.44, 2.44], "H3–W(s)": [2.01], "C4–W(s)": [2.18, 2.51], "H5–W(s)": [2.06]}, "own_bonds_Å": {"C1–H2": 1.11, "C1–H3": 1.17, "C1–C4": 1.52, "C4–H5": 1.16, "C4–C6": 1.53, "C6–H7": 1.1, "C6–H8": 1.1, "C6–H9": 1.1}, "bader_charge_e": -0.82, "bader_charges_e": {"C1": -0.49, "H2": 0.06, "H3": -0.04, "C4": -0.34, "H5": -0.06, "C6": 0.03, "H7": 0.01, "H8": 0.01, "H9": 0.0}, "work_function_eV": {"clean": 5.02, "with_it": 4.5}, "d_band_centre_of_the_bonded_atoms_when_clean_eV": 0.0, "largest_move_of_a_slab_atom_Å": 0.1, "wavenumbers_cm-1": "106 127 209 220 269 341 420 479 641 801 899 973 1020 1027 1096 1110 1317 1348 1396 1423 1429 2206 2329 2901 2907 2978 3007", "poses_and_their_eV_above_it_on_the_structures_mesh": [["C to 3 W; H to 1 W (×2); C to 2 W", 0.0], ["C to 2 W; H to 1 W (×2); C to 3 W; C to 1 W", 0.06], ["C to 2 W (×2); H to 1 W (×2)", 0.06], ["C to 3 W; H to 1 W; C to 1 W", 0.11], ["C to 3 W; H to 1 W (×2); C to 1 W", 0.14]], "structure_Å": "C1 0.00 0.00 1.74; H2 0.56 -0.61 2.48; H3 0.40 1.08 1.95; C4 -1.51 0.02 1.93; H5 -1.83 1.13 2.04; C6 -2.10 -0.67 3.15; H7 -3.20 -0.68 3.10; H8 -1.76 -1.72 3.20; H9 -1.80 -0.17 4.09; W(s) -1.39 -1.09 0.06; W(s) 1.34 -1.12 0.04; W(s) 0.47 1.50 -0.01; W(s) -2.37 1.48 0.08"}, "run_times": ["a search for a fragment's poses with the learned potential PET-MAD (73 atoms): 272 s on 16 vCPUs (AMD EPYC).", "relaxations with a learned potential, and not DFT (73 atoms): 6 s on one shared H100.", "rev-vdW-DF2 relaxation of a slab, 6 runs (64 to 73 atoms): 78 to 670 s each on 16 vCPUs (AMD EPYC, Intel Xeon).", "rev-vdW-DF2 single point on a slab, with a search for lower electronic states, 4 runs (64 to 73 atoms): 122 to 794 s each on 16 vCPUs (AMD EPYC, Intel Xeon).", "r²SCAN+rVV10 single point on a slab, with a search for lower electronic states, 2 runs (64 to 73 atoms): 151 to 258 s each on 16 vCPUs (AMD EPYC, Intel Xeon).", "optB88-vdW single point on a slab, with a search for lower electronic states, 2 runs (64 to 73 atoms): 45 to 53 s each on 16 vCPUs (AMD EPYC).", "RPBE single point on a slab, with a search for lower electronic states, 2 runs (64 to 73 atoms): 29 to 143 s each on 16 vCPUs (AMD EPYC, Intel Xeon).", "rev-vdW-DF2 force constants of an adsorbate by finite differences in the DFT code, 2 runs (73 atoms): 1,259 to 2,281 s each on 16 vCPUs (Intel Xeon)."]}